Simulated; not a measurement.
{"formula": "EuWO4", "space_group": "I4_1/a", "property": "an insulator's onset of absorption, refractive index and limiting solar efficiency", "method": {"name": "an absorption spectrum, starting from the crystal as relaxed in r²SCAN", "program": "dft", "settings": {"gap": "own", "wavelength": 589, "thickness": 500}, "run_in": "r²SCAN", "by_quantity": ["optical gap: r²SCAN with independent particles and r²SCAN's gap, where absorption reaches 1 per μm", "birefringence: r²SCAN with independent particles and r²SCAN's gap, at long wavelengths; in size", "electronic permittivity: r²SCAN with independent particles and r²SCAN's gap; a mean over directions", "refractive index: r²SCAN with independent particles and r²SCAN's gap, at long wavelengths; a mean over directions"], "in_general": "Direct transitions are summed as independent particles, usually on r²SCAN's bands, and all are moved by one shift, to the chosen method's least direct gap. Excitons, local fields, phonons and spin–orbit coupling are left out. Abbe numbers are typically a quarter too high, and absorption near the edge is often only half the measured. The DFT code gives the shifted dielectric function and the gap's transitions, from few k-points, since it interpolates by k·p theory. Our own scripts work out the absorption, indices, Kane energy and a film's limiting efficiency under NREL's ASTM G173 spectrum.", "caveats": ["In a magnet one shift for all transitions is crude, and those within an ion's own shell, which colour many such crystals, are missing. If p, d or f levels of W form a band edge, spin–orbit coupling mixes them, which can brighten a weak or forbidden transition, though not one that parity forbids. r²SCAN misplaces the f levels of Eu, so the transitions from or to them are unreliable."]}, "notes": ["In a magnet one shift for all transitions is crude, and those within an ion's own shell, which colour many such crystals, are missing. If p, d or f levels of W form a band edge, spin–orbit coupling mixes them, which can brighten a weak or forbidden transition, though not one that parity forbids. r²SCAN misplaces the f levels of Eu, so the transitions from or to them are unreliable."], "values": {"photon_energy_at_which_absorption_reaches_1_per_μm_in_eV": 0.38, "height_of_the_onset_of_absorption_above_the_band_gap_in_eV": 0.13, "Kane_energy_of_the_transition_across_the_least_direct_gap_in_eV": 0.0, "spread_of_the_onset_of_absorption_between_polarisations_in_eV": 0.0, "absorption_coefficient_at_589_nm_in_per_μm": 4.36, "limiting_solar_efficiency_of_a_film_500_nm_thick_in_%": 2.2, "refractive_index_at_589_nm": 2.24, "refractive_index_at_589_nm_if_that_lies_below_the_direct_gap": null, "long-wave_refractive_index_by_independent_particles": 3.27, "electronic_permittivity_by_independent_particles": 10.68, "birefringence_at_589_nm": 0.141, "birefringence_at_589_nm_if_that_lies_below_the_direct_gap": null, "long-wave_birefringence_by_independent_particles": 0.268, "Abbe_number": null}, "structure": {"origin_choice": 2, "cell": {"a": 5.38, "c": 11.737}, "sites": [["Eu", "4a", 0, 0.25, 0.125], ["W", "4b", 0, 0.25, 0.625], ["O", "16f", 0.147, 0.0119, 0.7085]], "relaxed_in": "r²SCAN", "starting_structure": "a calculated one from the Open Quantum Materials Database"}, "notes_on_the_results": {"notes": ["Optical spectrum by independent particles, in the DFT code with r²SCAN, without excitons, local fields, phonons or spin–orbit coupling. The least direct gap is the same as in r²SCAN, 0.26 eV. That is also its band gap.", "The transition across r²SCAN's least direct gap, at Γ, is forbidden or nearly so: its Kane energy 2|p|²/m is under 0.01 eV. No transition at that point up to 3.0 eV higher has a mean Kane energy of 1 eV.", "Averaged over polarisations, absorption reaches 1 per μm (10⁴ cm⁻¹) at 0.38 eV, which is 0.13 eV above the band gap of 0.26 eV, and 10 per μm at 0.55 eV. At 589 nm (2.10 eV) it is 4.4 per μm.", "Up to 7 eV, the mean ε₂ has peaks of 10 at 0.6 eV, 1.7 at 2.3 eV, 0.49 at 3.8 eV and 6.9 at 5.8 eV.", "With the ions held, the mean permittivity is 10.68 in the static limit, for a long-wave index of 3.27 and a birefringence of 0.268. At 589 nm the mean refractive index is 2.24 (2.28 across c and 2.14 along c), with a birefringence of 0.141. That photon's energy lies above the direct gap, so the index there is the real part of a complex one, and can change fast with the wavelength. The mean index doesn't rise from 656 nm to 486, where it is 2.09 and 1.91, so it has no Abbe number.", "Sunlight (AM1.5G) offers 69.0 mA/cm² above the band gap of 0.26 eV, of which a film 500 nm thick on a mirror, with no reflection at its front, absorbs 52.0. With only the radiative loss of a perfect absorber with that gap, the film's efficiency would be 2.2%."]}, "run_times": {"this_calculation": ["r²SCAN single point with independent-particle optics, 2 runs (12 atoms, 432 k-points, spin-polarised): 22 s (1 k-point for the optics, 49 empty bands) and 2.4 min (71 empty bands) on 16 vCPUs (AMD EPYC)."]}}